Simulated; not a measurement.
{"formula": "La2SiO5", "space_group": "P2_1/c", "property": "surface energy and band edges", "of": {"face": "(1 0 -1)", "termination": "O, with 2 O at 0.28 Å beneath it as cut"}, "method": {"name": "r²SCAN on a slab, with HSE06 for the band edges that are marked so", "program": "dft", "known_error": "In our tests on ten faces, ionisation energies were on average 0.4 eV off in HSE06 and 0.8 in r²SCAN, and up to 1.1 and 1.7 too low (MgO), and seven faces' affinities 0.3 and 0.4 eV off on average, and up to 0.9 and 1.2; the surface energy is untested."}, "notes": ["The band edges are the crystal's own, and leave out the face's states in the gap.", "The cut breaks 13.6 La–O (2.44 to 2.58 Å) bonds per nm², for the two new faces together.", "The slab is bare and stoichiometric. A learned potential (PET-OMat) chose its cut and starting positions, from which r²SCAN relaxed it, with its middle held. A reconstruction may have been missed.", "The remaining notes are on the crystal's structure and ground state.", "The gap in r²SCAN is typically 20 to 30% too narrow, by our tests."], "caution": "The crystal's structure or ground state is in some doubt; see the notes after the results.", "values": {"surface_energy_J_per_m2": 0.77, "ionisation_energy_eV": 6.22, "electron_affinity_eV": 1.11, "ionisation_energy_hse06_eV": 6.91, "electron_affinity_hse06_eV": 0.67, "gap_at_face_eV": 4.67, "filled_surface_states_above_valence_top_eV": 0.21, "empty_surface_states_below_conduction_bottom_eV": 0.23, "tensile_surface_stress_averaged_over_directions_N_per_m": 1.4, "outer_atoms_move_out_from_slab_middle_A": {"O": -0.06}}, "structure": {"cell": {"a": 9.306, "b": 7.591, "c": 7.023, "beta": 108.85}, "sites": [["La", "4e", 0.0106, 0.125, 0.233], ["La", "4e", 0.3895, 0.1566, 0.0946], ["Si", "4e", 0.299, 0.5756, 0.0421], ["O", "4e", 0.112, 0.1269, 0.9531], ["O", "4e", 0.1207, 0.6314, 0.9945], ["O", "4e", 0.2916, 0.0724, 0.3674], ["O", "4e", 0.3656, 0.0371, 0.7514], ["O", "4e", 0.4087, 0.7414, 0.053]], "relaxed_in": "r²SCAN", "starting_structure": "a calculated one from the Materials Project", "slab": {"atoms": 96, "thickness_A": 19.2, "surface_cell": {"a": 7.59, "b": 9.68, "gamma": 90.0}}}, "ground_state": {"method": "r²SCAN", "program": "dft", "energy_above_hull_meV_per_atom": 0, "magnetic_order": "none"}, "notes_on_the_results": {"notes": ["The remaining notes are on the crystal's structure and ground state.", "Learned potentials relaxed some other structures of this formula and put them higher, and DFT didn't calculate them, so one may still be lower."]}, "run_times": {"this_property": ["The learned potential PET-OMat, first guess at the structure, which DFT may not use (32 atoms): 12 s on 4 vCPUs (AMD EPYC).", "The learned potential PET-OMat, screening and relaxations of candidate slabs, 4 runs: from 5.2 min (at most 128 atoms, 1 face) to 16 min (at most 128 atoms, 14 faces) on 16 vCPUs (AMD EPYC), summing to 34 min.", "r²SCAN relaxation in a fixed cell, 6 runs (cell with vacuum): from 1.9 min (64 atoms, 9 k-points, 7 steps) to 23 min (96 atoms, 6 k-points, 7 steps) on 16 vCPUs, summing to 48 min.", "r²SCAN single point (64 atoms, 9 k-points, cell with vacuum): 5 s on one H100 GPU.", "r²SCAN single point, 9 runs: from 7 s (32 atoms, 36 k-points) to 1.7 min (96 atoms, 9 k-points, cell with vacuum) on 16 vCPUs (AMD EPYC), summing to 5.9 min.", "r²SCAN single point, 2 runs (32 atoms): 40 s (3×3×3 k-mesh) and 44 s (36 k-points) on 4 vCPUs.", "r²SCAN single point with band energies, 3 runs (96 atoms, 9 k-points, cell with vacuum): from 1.9 min (bands at 16 k-points) to 6.6 min (bands at 17 k-points) on 16 vCPUs (AMD EPYC), summing to 12 min.", "r²SCAN single point with band energies, 2 runs (32 atoms, bands at 1 k-point): 14 s (12 k-points) and 18 s (20 k-points) on 4 vCPUs (AMD EPYC).", "HSE06 single point with band energies (32 atoms, 12 k-points, bands at 4 k-points): 5.0 min on 16 vCPUs (Intel Xeon).", "HSE06 single point, 3 runs (64 atoms, 4 k-points, cell with vacuum): 32 min to 2.4 h each on 16 vCPUs, summing to 4.7 h.", "Together these used 104 vCPU-hours and 5 s of an H100.", "These runs were for 3 cuts of its faces together."]}}